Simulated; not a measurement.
{"formula": "Zn2InSb2", "space_group": "I4/mmm", "property": "Mössbauer parameters", "of": {"nucleus": "121Sb"}, "method": {"name": "r²SCAN+rVV10", "program": "dft", "known_error": "In our tests its isomer shifts missed 16 measured ones by 0.5 mm/s on average, and its quadrupole couplings missed 83 measured ones of various elements, three of them Sb's, by 10% in the median."}, "notes": ["The parameters are for atoms at rest. Velocities are for the γ ray of 37.13 keV. The coupling is eQVzz, for the ground level's tabulated quadrupole moment Q of −543 mb (Stone, IAEA, INDC(NDS)-0833, 2021).", "The isomer shift is against InSb, from the density at the nucleus by a straight line that is fitted to the measured shifts of 16 sites. In our tests that line put InSb itself at +0.47 mm/s, and not at zero. How well it ranks similar crystals hasn't been tested.", "Spin–orbit coupling is left out, which can move the gradients at and beside In and Sb. In our tests it moved some heavy elements' by next to nothing, and Bi's in Bi₂Se₃ by over half."], "structure": {"cell": {"a": 4.001, "c": 15.316}, "sites": [["Zn", "4d", 0, 0.5, 0.25], ["In", "2a", 0, 0, 0], ["Sb", "4e", 0, 0, 0.3704]], "relaxed_in": "r²SCAN+rVV10", "starting_structure": "a calculated one from the Alexandria database"}, "values": {"sites": {"Sb": {"isomer_shift_mm_per_s": -1.35, "quadrupole_coupling_mm_per_s": 1.64, "Vzz_1e21_V_per_m2": -3.74, "asymmetry": 0, "Vzz_axis": "along c"}}}, "ground_state": {"method": "r²SCAN+rVV10", "program": "dft", "energy_above_hull_meV_per_atom": 139, "magnetic_order": "none"}, "notes_on_the_results": {"notes": ["By Löwdin's projections, Sb's valence shell holds 1.78 s and 3.94 p electrons, of which the p orbital along the axis of Vzz holds 1.35 electrons, and the two across it 1.29 each on average. These counts move charge from anions to cations, so they compare only between sites with like neighbours, and to about 0.03 electron. In our tests an imbalance of under 0.2 electron followed the gradient poorly. In a few test crystals an s electron was worth about −19 mm/s of shift, and a p electron +1."]}, "run_times": {"this_property": ["r²SCAN+rVV10 single point with electric field gradients (5 atoms, 3,087 k-points): 14 s on 16 vCPUs (Intel Xeon).", "r²SCAN+rVV10 single point with electric field gradients (5 atoms, 1,728 k-points): 32 s on 4 vCPUs (Intel Xeon).", "r²SCAN+rVV10 single point (5 atoms, 800 k-points): 16 s on 4 vCPUs (Intel Xeon).", "Together these used 6.9 vCPU-minutes."]}}